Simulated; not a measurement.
{"formula": "PdCuZn4", "space_group": "C2/m", "property": "relaxed structure and formation energy", "method": {"name": "r²SCAN", "program": "dft", "known_error": "On alloys and other crystals with few anions or none in our tests, it missed measured formation enthalpies by 0.05 eV per atom and volumes by 1.5% on average. Its competing phases and elements may have used any of our builds. Put on one zero, their energies agreed within 0.13 meV per atom in nine of ten, but about one magnetic run in fifty ended in another state."}, "notes": ["The hull is built from a list of measured and predicted phases of these elements, in the same method. Most of those were relaxed by a learned potential and then loosely by DFT, which in a few left the potential's cell as it was.", "In our tests the cohesive energies of 22 transition metals missed by 0.4 eV per atom on average, and a compound carries its elements' errors in proportion.", "The states at the Fermi level are averaged over about 0.1 eV.", "A label such as Zn1 counts that element's sites, in the structure's order.", "The formation energy is relative to fcc Pd (ferromagnetic in r²SCAN, unlike the real metal; the moments lower that metal by about 10 meV per Pd atom), fcc Cu and hcp Zn.", "Our list of phases has no other structure of this formula, so none was compared."], "values": {"formation_energy_eV_per_atom": -0.245, "energy_above_hull_meV_per_atom": 44, "cohesive_energy_eV_per_atom": 2.56, "band_gap_eV": 0.0, "states_at_fermi_level_per_eV_per_atom": 0.25, "unenhanced_sommerfeld_coefficient_mJ_per_K2_per_mol_of_atoms": 0.6, "density_g_per_cm3": 8.87, "volume_Å3_per_atom": 13.46, "magnetic_order": "none", "dimensions_of_bonding": 3, "is_polar": false, "nearest_neighbours_Å": {"Cu–Zn": 2.58, "Pd–Zn": 2.62}, "neighbours": {"Pd": "10 Zn (4 at 2.62, 4 at 2.63 and 2 at 2.81 Å) and 2 Cu at 2.83 Å [cuboctahedron]", "Cu": "10 Zn (4 at 2.58, 4 at 2.59 and 2 at 2.82 Å) and 2 Pd at 2.83 Å [cuboctahedron]", "Zn1": "2 Cu at 2.59 Å, 3 Pd (2 at 2.63 and 1 at 2.81 Å) and 7 Zn at 2.64 to 2.90 Å [cuboctahedron]", "Zn2": "3 Cu (2 at 2.58 and 1 at 2.82 Å), 7 Zn at 2.61 to 2.90 Å and 2 Pd at 2.62 Å [cuboctahedron]"}, "shortest_distances_of_other_pairs_Å": {"Pd–Pd": 3.41, "Cu–Cu": 3.41}, "lowest_mixture_of_other_formulas": [{"formula": "PdZn3", "space_group": "I4/mmm", "share_of_atoms": 0.467, "formation_energy_eV_per_atom": -0.376, "structure_is_from": "the Materials Project"}, {"formula": "Cu5Zn8", "space_group": "I-43m", "share_of_atoms": 0.433, "formation_energy_eV_per_atom": -0.126, "structure_is_from": "the Materials Project"}, {"formula": "PdZn", "space_group": "P4/mmm", "share_of_atoms": 0.1, "formation_energy_eV_per_atom": -0.596, "structure_is_from": "the Materials Project"}], "energy_above_that_mixture_meV_per_atom": 44}, "structure": {"cell": {"a": 8.856, "b": 3.407, "c": 5.655, "beta": 108.75}, "sites": [["Pd", "2a", 0, 0, 0], ["Cu", "2c", 0, 0, 0.5], ["Zn", "4i", 0.3348, 0, 0.1734], ["Zn", "4i", 0.3368, 0, 0.6619]], "relaxed_in": "r²SCAN", "before_relaxation": {"source": "a calculated one from the Alexandria database", "space_group": "C2/m", "cell": {"a": 8.76, "b": 3.664, "c": 5.584, "beta": 109.28}, "sites": [["Pd", "2a", 0, 0, 0], ["Cu", "2c", 0, 0, 0.5], ["Zn", "4i", 0.3354, 0, 0.1713], ["Zn", "4i", 0.3348, 0, 0.6626]]}}, "notes_on_the_results": {"notes": ["DFT reaches this structure both by itself and after a learned potential has taken the relaxation's first steps. No distortion of lower symmetry was looked for, except any that an order of spins or orbitals brings, so the crystal may be unstable against one.", "No lower state came from starting with parallel or opposed spins."]}, "run_times": {"relaxation_and_ground_state": ["The learned potential PET-MAD, first guess at the structure, which DFT may not use (6 atoms): 16 s on 4 vCPUs (AMD EPYC).", "r²SCAN single point, 16 runs (6 atoms): from 10 s (120 k-points, spin-polarised) to 31 s (450 k-points, spin-polarised, light settings) on 4 vCPUs (Intel Xeon), summing to 4.5 min.", "r²SCAN single point, 9 runs: from 7 s (12 atoms, 200 k-points, spin-polarised, light settings) to 19 s (12 atoms, 240 k-points, spin-polarised, light settings) on 16 vCPUs, summing to 1.9 min.", "r²SCAN relaxation, 4 runs (6 atoms): from 10 s (525 k-points, 6 steps) to 45 s (1,323 k-points, 18 steps) on 16 vCPUs (Intel Xeon), summing to 1.7 min.", "r²SCAN relaxation (6 atoms, 200 k-points, 5 steps): 15 s on 4 vCPUs (Intel Xeon).", "r²SCAN single point with band energies (6 atoms, 576 k-points, bands at 761 k-points): 21 s on 16 vCPUs (Intel Xeon).", "Together these used 84 vCPU-minutes."]}}